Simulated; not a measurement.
{"formula": "NaCrSi2O6", "space_group": "C2/c", "property": "the elastic constants, and the bulk, shear and Young's moduli, in a hybrid", "method": {"name": "small strains in a hybrid, starting from the crystal as relaxed in PBE0", "program": "dft", "run_in": "PBE0", "as_run": ["The DFT code strained the relaxed crystal in PBE0. Its stresses aren't corrected for its coarse k-mesh, since we make no such correction for a magnetic insulator."], "in_general": "The crystal is strained slightly along each independent direction, in the hybrid that relaxed it and its own magnetic order. Each cell's atoms are relaxed on a coarse k-mesh, and r²SCAN's change of stress on a fine one corrects for that, except in a magnetic or correlated insulator, or where a strain nearly closes r²SCAN's gap. The moduli are Hill's means at 0 K. The DFT code relaxes the crystal and each strained cell's atoms, and gives the stresses. Our own scripts combine them and fit the constants."}, "notes": ["The DFT code strained the relaxed crystal in PBE0. Its stresses aren't corrected for its coarse k-mesh, since we make no such correction for a magnetic insulator."], "values": {"bulk_modulus_in_GPa": 133, "shear_modulus_in_GPa": 80, "Young's_modulus_in_GPa": 201}, "structure": {"cell": {"a": 9.6, "b": 8.717, "c": 5.287, "beta": 107.85}, "sites": [["Na", "4e", 0, 0.2017, 0.25], ["Cr", "4e", 0, 0.5927, 0.25], ["Si", "8f", 0.2077, 0.0914, 0.7658], ["O", "8f", 0.1136, 0.4211, 0.1363], ["O", "8f", 0.1389, 0.2583, 0.6982], ["O", "8f", 0.1477, 0.0077, 0.9888]], "relaxed_in": "PBE0", "starting_structure": "a measured one from the Crystallography Open Database"}, "notes_on_the_results": {"notes": ["Elastic constants in GPa (atoms relaxed under strains of about 1%, x along a and y in the plane of a and b): C₁₁ = 226, C₁₂ = 93.3, C₁₃ = 59.6, C₂₂ = 229, C₂₃ = 73.7, C₃₃ = 303, C₄₄ = 76.0, C₅₅ = 59.8, C₆₆ = 102, C₁₅ = 15.7, C₂₅ = 6.5, C₃₅ = 9.7, C₄₆ = −0.6.", "A polycrystal, by Hill's mean: bulk modulus 133 GPa, shear modulus 80.5 GPa, Young's modulus 201 GPa, Poisson's ratio 0.25."]}, "run_times": {"this_calculation": ["PBE0 relaxation in a fixed cell for the elastic constants, 9 runs (20 atoms, 30 k-points, spin-polarised): from 34 s (3 steps) to 1.8 min (6 steps) on 16 vCPUs, summing to 8.8 min."]}}